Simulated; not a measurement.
{"formula": "GaAlSb2", "space_group": "P-4m2", "property": "a dopant's or impurity's charge states, levels and formation energy", "of": {"defect": "Ir on Ga's site"}, "series": ["Guests on Ga's site in GaAlSb2 (P-4m2)", "Ir on Ga's site in different crystals"], "results": {"r²SCAN+rVV10": {"method": {"name": "r²SCAN+rVV10 supercell at one k-point, searched from several starting structures in PBEsol, corrected for its size, and set against HSE06's band edges, with the energies of the states that are stable or nearly so from a larger supercell of 96 atoms at four k-points", "program": "VASP 6.6.1 for the supercells and the alignment of the band edges, and our DFT code for the host's permittivities, gap in HSE06 and competing phases, with our own scripts for the search, the relaxations and the size correction", "known_error": "As it's run here, against 33 measured levels of 4d and 5d metals on a site (21 in Si or Ge), this method was 0.18 eV off on average, or 14% of the gap (35% at worst), and mostly too high, where guessing mid-gap is 26% off. Any that it didn't find in the gap (5) count as at its edge. That passed our mark. The tests of the method as it's run here weren't blind: the calculation, and our rules for which values count, were refined after results on those cases had been seen, though nothing was fitted to them. Formation energies were checked only for 8 interstitial 3d metals in Si, and were 0.43 eV (16%) from measured ones on average, and mostly too low.", "formation_energies": "They are VASP's, all raised by 0.11 eV, which is our DFT code's difference from it on single points at a charge of 0, each with its own elements. That is because VASP's PAW files here are lighter."}, "values": {"host_band_gap_in_HSE06_eV": 1.09, "stable_charges": [1, 0, -1], "transition_levels": [{"charges": "+1/0", "above_valence_band_eV": 0.45, "below_conduction_band_eV": 0.65}, {"charges": "0/-1", "above_valence_band_eV": 0.79, "below_conduction_band_eV": 0.31}], "formation_energy_with_fermi_level_at_valence_band_top_eV": {"+2": 3.2, "+1": 3.02, "0": 3.46, "-1": 4.25, "-2": 5.52, "-3": 7.2}, "formation_energy_with_fermi_level_in_mid_gap_eV": 3.46, "growth_for_these_energies": {"favours_the_defect": "most", "chemical_potentials_from_elements_at_0_K_eV": {"Ir": -1.59, "Ga": -0.41}, "in_equilibrium_with": ["elemental Sb", "solid GaSb from the Materials Project", "solid AlSb from the Materials Project", "solid IrAl₂ (structure by analogy)"]}, "unpaired_electrons": {"+1": 1, "0": null, "-1": null}, "capture_of_a_carrier": {"check_of_the_relaxation_energy": {"method": "r²SCAN+rVV10 in VASP, on its own structures, corrected for each cell's size", "in_the_first_supercell_at_one_k_point_eV": 0.19, "in_96_atoms_with_four_k_points_eV": 0.11, "note": "If the defect's level is nearly degenerate, those four can hide a real Jahn–Teller distortion, and that cell's value may itself be too low."}, "doubt": "In r²SCAN+rVV10 a larger supercell with four k-points makes the relaxation energy 42% lower. If the defect's level is nearly degenerate, those four can hide a real Jahn–Teller distortion, and that cell's value may itself be too low. Neither cell's value is known to be right. This capture's own is the first cell's, so it and the distance, Huang–Rhys factor, barrier and emission that go with it can't be trusted. The zero-phonon line doesn't depend on it.", "charge_before": 1, "captures": "electron", "zero_phonon_line_eV": 0.65, "relaxation_energy_eV": 0.19, "mean_phonon_energy_meV": 15, "huang_rhys_factor": null, "classical_barrier_to_nonradiative_capture_eV": null, "emission_peak_if_radiative_eV": null, "emission_width_at_300_K_eV": null}}, "bader_charges": {"method": "Bader's partition of r²SCAN+rVV10's density in our DFT code, on VASP's structures and spins, in units of e. They are usually much smaller than formal charges.", "by_the_cell's_charge": {"+1": {"guest": -0.66, "atom_that_it_replaces": 0.4, "nearest_neighbours": [{"element": "Sb", "count": 4, "mean_charge": -0.74, "in_the_perfect_crystal": -1.12}]}, "0": {"guest": -0.7, "atom_that_it_replaces": 0.4, "nearest_neighbours": [{"element": "Sb", "count": 4, "mean_charge": -0.79, "in_the_perfect_crystal": -1.12}]}, "−1": {"guest": -0.74, "atom_that_it_replaces": 0.4, "nearest_neighbours": [{"element": "Sb", "count": 4, "mean_charge": -0.86, "in_the_perfect_crystal": -1.12}]}}}, "second_code": {"method": "Our DFT code repeated the stable states in r²SCAN+rVV10 as single points on VASP's structures and spins, with its own PAW files and its own energies of the elements. It then searched each for a lower electronic state, with the spin free and the atoms held. The structures, the band edges, any change in a larger supercell and any hydrogen-like estimate are taken from the first calculation, so those aren't checked.", "levels_above_valence_band": {"(+1/0)": {"VASP_eV": 0.45, "dft_eV": 0.46, "difference_as_percent_of_the_gap": 1.0}, "(0/−1)": {"VASP_eV": 0.79, "dft_eV": 0.79, "difference_as_percent_of_the_gap": -0.1}}, "formation_energy_from_the_elements_in_mid_gap": {"VASP_eV": 2.17, "dft_eV": 2.28, "difference_as_percent": 5.1}, "search_by_charge": {"+1": "It found no state more than 0.05 eV lower.", "0": "It found no state more than 0.05 eV lower.", "−1": "It found no state more than 0.05 eV lower."}}, "g0w0": {"method": "Our DFT code ran G₀W₀ from r²SCAN, without spin–orbit coupling, on the host's own cell, with a k-mesh of 5×5×3, and on the defect's closed shells, with the supercell's 48 sites and one k-point. A closed shell's quasiparticle gives the level with the atoms held, and our own code corrects that for the cell's size, taking its charge as a point. VASP's energy of the relaxation that follows is added where an electron leaves, and subtracted where one arrives. A level that takes several electrons at once is the mean of its steps. These levels weren't converged in the cell's size or checked against measurements, and a d or f level can depend strongly on the functional from which G₀W₀ starts.", "host's_gap_eV": 1.2, "levels": {"(+1/0)": {"r²SCAN+rVV10's_level_as_percent_of_HSE06's_gap": 41, "G₀W₀'s_level_above_its_valence_band_eV": 0.46, "as_percent_of_its_gap": 38, "steps": [{"from_charge": 0, "to_charge": 1, "G₀W₀'s_level_with_the_atoms_held_eV": 0.22, "r²SCAN+rVV10's_relaxation_energy_eV": 0.18, "change_in_a_larger_supercell_eV": 0.06}]}, "(0/−1)": {"r²SCAN+rVV10's_level_as_percent_of_HSE06's_gap": 72, "G₀W₀'s_level_above_its_valence_band_eV": 0.83, "as_percent_of_its_gap": 69, "steps": [{"from_charge": 0, "to_charge": -1, "G₀W₀'s_level_with_the_atoms_held_eV": 1.03, "r²SCAN+rVV10's_relaxation_energy_eV": 0.14, "change_in_a_larger_supercell_eV": -0.06}]}}}}, "HSE06": {"method": {"name": "HSE06 supercell at one k-point, with the atoms relaxed from where r²SCAN+rVV10 left them after a search in PBEsol, and also from where the other hybrid did, and corrected for its size, with r²SCAN+rVV10's changes of energy in a larger supercell of 96 atoms at four k-points", "program": "Our DFT code, after the semilocal runs in VASP 6.6.1, with our own scripts for the search, the relaxations and the size correction", "known_error": "As it's run here, against 33 measured levels of 4d and 5d metals on a site (21 in Si or Ge), this method was 0.12 eV off on average, or 10% of the gap (32% at worst), and mostly too high, where guessing mid-gap is 26% off. Any that it didn't find in the gap (6) count as at its edge. That passed our mark. The tests of the method as it's run here weren't blind: the calculation, and our rules for which values count, were refined after results on those cases had been seen, though nothing was fitted to them."}, "values": {"host_band_gap_eV": 1.09, "stable_charges": [1, 0, -1], "transition_levels": [{"charges": "+1/0", "above_valence_band_eV": 0.3, "below_conduction_band_eV": 0.79}, {"charges": "0/-1", "above_valence_band_eV": 0.7, "below_conduction_band_eV": 0.39}], "capture_of_a_carrier": {"check_of_the_relaxation_energy": {"method": "r²SCAN+rVV10 in VASP, on its own structures, corrected for each cell's size", "in_the_first_supercell_at_one_k_point_eV": 0.17, "in_96_atoms_with_four_k_points_eV": 0.16}, "charge_before": -1, "captures": "hole", "zero_phonon_line_eV": 0.7, "relaxation_energy_eV": 0.18, "mean_phonon_energy_meV": 18, "huang_rhys_factor": null, "classical_barrier_to_nonradiative_capture_eV": 0.39, "emission_peak_if_radiative_eV": 0.53, "emission_width_at_300_K_eV": 0.23}}}, "DD-RSH-CAM": {"method": {"name": "DD-RSH-CAM supercell at one k-point, with the atoms relaxed from where r²SCAN+rVV10 left them after a search in PBEsol, and corrected for its size, with r²SCAN+rVV10's changes of energy in a larger supercell of 96 atoms at four k-points", "program": "Our DFT code, after the semilocal runs in VASP 6.6.1, with our own scripts for the search, the relaxations and the size correction", "known_error": "As it's run here, against 31 measured levels of 4d and 5d metals on a site (21 in Si or Ge), this method was 0.17 eV off on average, or 13% of the gap (32% at worst), and mostly too high, where guessing mid-gap is 25% off. Any that it didn't find in the gap (6) count as at its edge. That passed our mark. It gave no value for 2 more. The tests of the method as it's run here weren't blind: the calculation, and our rules for which values count, were refined after results on those cases had been seen, though nothing was fitted to them."}, "values": {"host_band_gap_eV": 1.16, "stable_charges": [1, 0, -1], "transition_levels": [{"charges": "+1/0", "above_valence_band_eV": 0.31, "below_conduction_band_eV": 0.85}, {"charges": "0/-1", "above_valence_band_eV": 0.71, "below_conduction_band_eV": 0.45}], "capture_of_a_carrier": {"check_of_the_relaxation_energy": {"method": "r²SCAN+rVV10 in VASP, on its own structures, corrected for each cell's size", "in_the_first_supercell_at_one_k_point_eV": 0.17, "in_96_atoms_with_four_k_points_eV": 0.16}, "charge_before": -1, "captures": "hole", "zero_phonon_line_eV": 0.71, "relaxation_energy_eV": 0.18, "mean_phonon_energy_meV": 18, "huang_rhys_factor": null, "classical_barrier_to_nonradiative_capture_eV": 0.39, "emission_peak_if_radiative_eV": 0.53, "emission_width_at_300_K_eV": 0.23}}}}, "agreement": "The functionals r²SCAN+rVV10, HSE06 and DD-RSH-CAM agree that this defect can turn positive (a donor level) or negative (an acceptor level), and that it is stable at a charge of +1, 0 and −1. A level counts here however deep it is, and needn't dope the crystal. Of the levels that can be compared, (+1/0) differs most: r²SCAN+rVV10, HSE06 and DD-RSH-CAM put it 41%, 28% and 27% of the way up their gaps, and differ by 14% of the gap. These results aren't independent: the hybrids start from r²SCAN+rVV10's structures and spins, or from each other's, and try no other charge, and r²SCAN+rVV10 takes HSE06's band edges.", "formation_energy_from_the_elements_in_mid_gap": {"about": "The guest comes from its element at 0 K, and any atom that it replaces returns to its own, so no compound limits their chemical potentials. The Fermi level is in the middle of HSE06's gap, and each method has its own lowest charge there. The elements have r²SCAN's structures and magnetic orders in each method, but for weak moments and moves worth under 0.05 eV, and any change that r²SCAN found in a larger supercell is added in each. Unless it's noted otherwise, the r²SCAN and rev-vdW-DF2 values are VASP's, shifted by our DFT code's difference from it on single points in r²SCAN. The HSE06 value comes from the same code and supercells as its levels, with no dispersion forces. The rev-vdW-DF2 value comes from single points in VASP on r²SCAN's structures and spins, at each charge within 0.5 eV of the lowest in r²SCAN. HSE06's and rev-vdW-DF2's formation energies haven't been checked against measurements. HSE06's value rests on elemental Ir, and a hybrid is poorly suited to a metal with partly filled d bands.", "r²SCAN+rVV10": {"program": "VASP, shifted towards our DFT code", "charge": 0, "energy_eV": 2.28}, "HSE06": {"program": "our DFT code", "charge": 0, "energy_eV": 2.12, "by_charge_with_fermi_level_at_valence_band_top_eV": {"+1": 1.82, "0": 2.12, "−1": 2.83}}, "rev-vdW-DF2": {"program": "VASP, shifted towards our DFT code", "charge": 0, "energy_eV": 2.1}, "agreement": {"on_the_sign": "they agree", "spread_eV": 0.18, "spread_as_percent_of_the_mean_size": 8}}, "explaining_quantities": {"about": "These are for the first supercell, and the charges that came out stable, except those whose energy is only an estimate. Each functional relaxes from the last one's structure, and stops once it's predicted to gain under 8 meV more (16 in r²SCAN, after its first step), so distances may be a few hundredths of an Å off its own minimum, or still the last one's. One k-point can split bonds that should be equal, by as much as 6% for a soft centre in a narrow gap, and so a splitting of that size doesn't show a real distortion. A guest's move off its site may be false too. Orbitals are Kohn–Sham ones at the supercell's one k-point, which misses the band edges, and count from that functional's own valence-band top with no correction for the cell's charge, so they aren't transition levels. The nearest atoms needn't all be bonded.", "host_band_edges_on_r²SCAN+rVV10's_structure_with_the_mean_potentials_aligned": {"r²SCAN+rVV10": {"valence_band_top_eV": 0.0, "conduction_band_bottom_eV": 0.73}, "HSE06": {"valence_band_top_eV": -0.23, "conduction_band_bottom_eV": 0.86}}, "host_static_permittivity_in_r²SCAN_principal_values": [13.6, 13.6, 13.6], "r²SCAN+rVV10": {"moments_and_shares": "within VASP's atomic spheres", "nearest_atoms_of_the_replaced_atom_Å": {"Sb": [2.65, 2.65, 2.65, 2.65]}, "by_charge": {"+1": {"nearest_atoms_Å": {"Sb": [2.56, 2.56, 2.57, 2.57]}, "guest_off_its_site_Å": 0.03, "largest_move_of_a_host_atom_Å": 0.15, "the_cell's_moment_μB": 1, "moment_on_the_guest_μB": 0.36, "highest_filled_orbital": {"eV": -0.04, "percent_on_the_guest": 40}, "lowest_empty_orbital": {"eV": 0.41, "percent_on_the_guest": 42}}, "0": {"is_settled": false, "nearest_atoms_Å": {"Sb": [2.55, 2.55, 2.56, 2.57]}, "guest_off_its_site_Å": 0.21, "largest_move_of_a_host_atom_Å": 0.24, "the_cell's_moment_μB": 0, "highest_filled_orbital": {"eV": 0.1, "percent_on_the_guest": 45}, "lowest_empty_orbital": {"eV": 0.65, "percent_on_the_guest": 44}}, "-1": {"is_settled": false, "nearest_atoms_Å": {"Sb": [2.55, 2.56, 2.56, 2.58]}, "guest_off_its_site_Å": 0.17, "largest_move_of_a_host_atom_Å": 0.2, "the_cell's_moment_μB": 1, "moment_on_the_guest_μB": 0.4, "highest_filled_orbital": {"eV": 0.36, "percent_on_the_guest": 49}, "lowest_empty_orbital": {"eV": 0.89, "percent_on_the_guest": 44}}}}, "HSE06": {"moments_and_shares": "Hirshfeld's and Voronoi's, in our DFT code", "nearest_atoms_of_the_replaced_atom_Å": {"Sb": [2.65, 2.65, 2.66, 2.66]}, "by_charge": {"+1": {"nearest_atoms_Å": {"Sb": [2.55, 2.55, 2.56, 2.56]}, "guest_off_its_site_Å": 0.05, "largest_move_of_a_host_atom_Å": 0.16, "the_cell's_moment_μB": 1, "moment_on_the_guest_μB": 0.42, "highest_filled_orbital": {"eV": -0.12, "percent_on_the_guest": 23}, "lowest_empty_orbital": {"eV": 0.7, "percent_on_the_guest": 27}}, "0": {"nearest_atoms_Å": {"Sb": [2.54, 2.54, 2.55, 2.56]}, "guest_off_its_site_Å": 0.24, "largest_move_of_a_host_atom_Å": 0.26, "the_cell's_moment_μB": 0, "highest_filled_orbital": {"eV": -0.03, "percent_on_the_guest": 25}, "lowest_empty_orbital": {"eV": 0.99, "percent_on_the_guest": 28}}, "-1": {"nearest_atoms_Å": {"Sb": [2.54, 2.55, 2.55, 2.58]}, "guest_off_its_site_Å": 0.18, "largest_move_of_a_host_atom_Å": 0.23, "the_cell's_moment_μB": 1, "moment_on_the_guest_μB": 0.48, "highest_filled_orbital": {"eV": 0.32, "percent_on_the_guest": 26}, "lowest_empty_orbital": {"eV": 1.24, "percent_on_the_guest": 30}}}}, "DD-RSH-CAM": {"moments_and_shares": "Hirshfeld's and Voronoi's, in our DFT code", "nearest_atoms_of_the_replaced_atom_Å": {"Sb": [2.66, 2.66, 2.66, 2.66]}, "by_charge": {"+1": {"nearest_atoms_Å": {"Sb": [2.54, 2.54, 2.54, 2.55]}, "guest_off_its_site_Å": 0.04, "largest_move_of_a_host_atom_Å": 0.17, "the_cell's_moment_μB": 1, "moment_on_the_guest_μB": 0.45, "highest_filled_orbital": {"eV": -0.12, "percent_on_the_guest": 21}, "lowest_empty_orbital": {"eV": 0.73, "percent_on_the_guest": 25}}, "0": {"nearest_atoms_Å": {"Sb": [2.53, 2.53, 2.54, 2.54]}, "guest_off_its_site_Å": 0.25, "largest_move_of_a_host_atom_Å": 0.27, "the_cell's_moment_μB": 0, "highest_filled_orbital": {"eV": -0.06, "percent_on_the_guest": 22}, "lowest_empty_orbital": {"eV": 1.04, "percent_on_the_guest": 27}}, "-1": {"nearest_atoms_Å": {"Sb": [2.53, 2.53, 2.55, 2.57]}, "guest_off_its_site_Å": 0.19, "largest_move_of_a_host_atom_Å": 0.24, "the_cell's_moment_μB": 1, "moment_on_the_guest_μB": 0.52, "highest_filled_orbital": {"eV": 0.29, "percent_on_the_guest": 24}, "lowest_empty_orbital": {"eV": 1.26, "percent_on_the_guest": 28}}}}}, "structure": {"host": {"relaxed_in": "r²SCAN+rVV10", "relaxed_by": "our DFT code", "cell": {"a": 4.338, "c": 6.129}, "sites": [["Ga", "1a", 0, 0, 0], ["Al", "1c", 0.5, 0.5, 0.5], ["Sb", "2g", 0, 0.5, 0.2487]], "starting_structure": "an ordered model of a disordered alloy, made by putting other elements into a structure from the Materials Project or the Crystallography Open Database and relaxing it with the learned potential PET-OMat"}, "defect_in_r²SCAN+rVV10": {"supercell_vectors_Å": [[-4.338, -8.677, -6.129], [4.338, -8.677, 6.129], [-8.677, 4.338, 6.129]], "the_16_nearest_atoms_from_the_guest_by_charge_Å": {"+1": [["Sb", 2.17, 0.01, -1.36], ["Sb", -2.18, 0.01, -1.35], ["Sb", -0.04, 2.11, 1.46], ["Sb", -0.02, -2.12, 1.45], ["Al", 2.13, -2.15, -2.99], ["Al", 2.15, 2.17, -2.99], ["Al", -2.16, -2.15, -3.01], ["Al", 2.15, 2.13, 3.03], ["Al", -2.16, 2.17, -3.01], ["Al", 2.16, -2.14, 3.04], ["Al", -2.19, -2.14, 3.05], ["Al", -2.2, 2.15, 3.06], ["Ga", 0.0, -4.37, -0.04], ["Ga", -0.03, 4.38, -0.02], ["Ga", 4.42, -0.01, 0.04], ["Ga", -4.44, 0.01, 0.06]], "0, not settled": [["Sb", 2.29, 0.02, -1.12], ["Sb", -2.3, 0.0, -1.11], ["Sb", -0.05, 2.01, 1.59], ["Sb", -0.03, -2.02, 1.59], ["Al", 2.14, -2.12, -2.76], ["Al", 2.17, 2.15, -2.78], ["Al", -2.2, -2.12, -2.8], ["Al", -2.19, 2.14, -2.79], ["Ga", 0.0, -4.32, 0.18], ["Ga", -0.07, 4.32, 0.19], ["Al", 2.12, 2.12, 3.19], ["Al", 2.12, -2.13, 3.2], ["Al", -2.18, -2.13, 3.21], ["Al", -2.19, 2.14, 3.21], ["Ga", 4.53, -0.01, 0.21], ["Ga", -4.55, 0.01, 0.23]], "-1, not settled": [["Sb", 0.25, -1.97, 1.6], ["Sb", 0.22, 1.99, 1.59], ["Sb", -2.03, 0.04, -1.56], ["Sb", 2.18, 0.01, -1.38], ["Ga", -4.18, 0.03, -0.01], ["Ga", 0.17, -4.17, 0.05], ["Ga", 0.15, 4.21, 0.05], ["Al", -1.96, -2.13, 3.09], ["Al", -2.03, -2.14, -3.08], ["Al", -1.98, 2.18, 3.09], ["Al", -2.05, 2.19, -3.09], ["Al", 2.34, -2.11, -3.01], ["Al", 2.32, 2.13, -3.01], ["Ga", 4.46, 0.02, -0.02], ["Al", 2.37, 2.2, 3.13], ["Al", 2.38, -2.17, 3.15]]}}}, "notes": {"on all the methods": ["Charges from +2 to −4 were calculated, in a supercell of 48 atoms whose images lie 11.5 Å apart. There, at one mean-value k-point, away from Γ, VASP relaxed 69 defect structures with PBEsol, and then, with r²SCAN+rVV10, the best at each charge that the defect held. A relaxation stops, often at its first step in the second functional, once it is predicted to gain under 4 meV more in the first or 8 meV in the second (16 after its first step), and that gain is counted. One that runs out of steps may have up to 50 meV left. The size correction (after Kumagai and Oba) uses a static permittivity of 13.6. Of the structures in PBEsol, 36 began from random distortions, at charges of +2, +1, 0, −1 and −2. Where PBEsol left other forms near the best there, the lowest few were relaxed in r²SCAN+rVV10 too. Last, one in PBEsol began from the best structure of a nearby charge. That stage found no clearly lower state that is counted. Since the first supercell's size can decide between close structures, four more of them, at charges of +1, 0 and −1, were relaxed in r²SCAN+rVV10 in a larger one too. No clearly lower state came of that.", "An electron that might trap itself beside it wasn't sought.", "Only the nearest neighbours are listed, so longer bonds may be left out.", "Every value leaves out spin–orbit coupling, which in r²SCAN+rVV10 narrows the host's gap by 0.21 eV (28%). It is strong in the 5d shell of Ir, so any level or spin that involves that shell is less sure.", "The host was relaxed with its symmetry kept. On a coarser k-mesh that both codes took, VASP's gap with the supercell's PAW files differs from our DFT code's in HSE06 by +0.032 eV (+2.9%), and in DD-RSH-CAM by +0.132 eV (+11.2%). The conduction-band bottom is set by our DFT code's gap, so depths below it from VASP's cells would change by as much against VASP's own.", "DD-RSH-CAM's share of exact exchange comes from the electronic permittivity in r²SCAN, and wasn't made self-consistent. Fitted to the screening in the random-phase approximation on r²SCAN's bands, its inverse range is 1.15 Å⁻¹.", "The search can still miss a lower structure. In 91 settled defects of a random sample, twelve further random starting structures at each charge that they held lowered the least energy at some Fermi level by over 0.1 eV in 11, in r²SCAN's first supercell. The median of those falls was 0.4 eV (17% of the gap), and the largest 1.9 eV. Counting unstable charges too, 27 of 424 states fell by over 0.1 eV. This record's values include no such further random structures.", "To scale any error here, 0.1 eV is 9.1% of this crystal's gap in HSE06. The tests and other runs of ours that the methods' notes cite mostly used earlier builds of the programs."], "on r²SCAN+rVV10": ["Aligned by the mean electrostatic potential, HSE06's valence-band top lies 0.23 eV below r²SCAN+rVV10's, and its conduction-band bottom 0.13 eV above r²SCAN+rVV10's, whose gap is 0.73 eV with the supercell's settings. Unless it is said below, a deep level stays put while those edges move, so its depth changes by that edge's shift.", "With r²SCAN+rVV10, VASP also relaxed the states that are stable or nearly so in a larger supercell, of 96 atoms whose images lie 15.0 Å apart, and corrected them likewise. That changed their energies by +0.21 eV at +1, +0.27 eV at 0, +0.21 eV at −1 and +0.20 eV at −2. In that cell they and the perfect crystal were last relaxed with four k-points in place of one, which by itself changed their energies by up to 0.14 eV. The results include those changes, while the structures and the relaxation that follows a capture are the first cell's. Any other charge takes the change of the nearest one that was repeated. Counting from the valence-band top, the first cell alone gave (+1/0) at 0.39 eV; (0/−1) at 0.84 eV. A still larger cell might move the formation energy by up to as much again, either way.", "Where one more hole or electron leaves the structure and the other spins much as they were, the number of such carriers that are taken to move with their band edge grows by at most one, and beyond the stable charges it doesn't fall. ", "At a charge of 0, it has 4 Sb at 2.56 Å, where Ga had 4 Sb at 2.65 Å. At a charge of −1, with one unpaired electron and 64% of the atoms' spin on one Ir, it has 4 Sb at 2.56 Å, where Ga had 4 Sb at 2.65 Å. At a charge of +1, with one unpaired electron and 58% of the atoms' spin on one Ir, it has 4 Sb at 2.57 Å, where Ga had 4 Sb at 2.65 Å.", "These energies put the crystal 4 meV per atom above its competing phases of other formulas, which is within the functional's error, so it is taken as level with them, which narrows the chemical potentials' range or fixes them.", "At a charge of +1 the defect can capture an electron from the conduction-band bottom, which frees 0.65 eV. The atoms then move, by 4.5 amu^½ Å in mass-weighted distance, and give 0.19 eV to phonons. By the forces that set off that motion, the phonons' mean energy is 15 meV. Any error in HSE06's gap passes into these energies. This isn't the light of a transition within Ir's own d or f shells, which wasn't calculated. In our tests of an earlier version of this method in GaN, emission peaks were 0.15 to 0.9 eV too low, or 4 to 26% of its gap. In r²SCAN+rVV10 a larger supercell with four k-points makes the relaxation energy 42% lower. If the defect's level is nearly degenerate, those four can hide a real Jahn–Teller distortion, and that cell's value may itself be too low. Neither cell's value is known to be right. This capture's own is the first cell's, so it and the distance, Huang–Rhys factor, barrier and emission that go with it can't be trusted. The zero-phonon line doesn't depend on it.", "Where Ir has a partly filled d or f shell, its levels are less sure, since r²SCAN misplaces such a shell. The spin isn't settled, since in the first supercell, with two unpaired electrons the charge of 0 lies only about 0.02 eV higher than with none; and with three unpaired electrons the charge of −1 lies only about 0.07 eV higher than with one. No sure result came of the search for a distortion that traps a hole at a charge of 0, so a lower state at a charge of +1 may have been missed.", "With the Fermi level at the valence-band top, the formation energy is 9.38 eV at a charge of −4. By these runs that charge is never stable, and in a larger cell the defect may not keep it.", "At a charge of +2, where it isn't stable, the last carriers may be the band's own, which only so small a cell holds near the defect.", "The chemical potentials rest on energies at 0 K in r²SCAN+rVV10, by our DFT code, of the elements, the host and any competing phases, each relaxed within its symmetry and searched for lower magnetic states in small cells. Those phases were picked from lists of known and predicted crystals by earlier calculations and learned potentials' estimates, so one may have been missed. Unmeasured cells that seem to be only the host with a little of the guest weren't counted.", "The potentials depend on a compound of which our lists have no measured structure. If it isn't really so stable, the defect would usually cost less."], "on HSE06": ["Our DFT code then relaxed the perfect cell and eleven of the defect's structures in HSE06, on the same lattice but without dispersion forces. The perfect cell's atoms moved by up to 0.01 Å, which gained 0.00 eV, and the defect's structures were given the same moves beforehand. The valence-band top and the gap of 1.09 eV are HSE06's by our DFT code for the crystal's own cell, whose atoms were relaxed likewise, but on a k-mesh and with its symmetry kept. That hardly changed the gap.", "At each structure's end our DFT code searched for a lower electronic state, with the net spin free. The atoms were held in that search, so it can miss a state that is lower only once they have moved. For the states that count it found none more than 0.03 eV lower.", "At a charge of −2 the defect was also relaxed from the structure and spin that it has in DD-RSH-CAM, which gave no clearly lower state that it holds tightly.", "With r²SCAN+rVV10, VASP also relaxed the states that are stable or nearly so in a larger supercell, of 96 atoms whose images lie 15.0 Å apart, and corrected them likewise. That changed their energies by +0.21 eV at +1, +0.27 eV at 0, +0.21 eV at −1 and +0.20 eV at −2. In that cell they and the perfect crystal were last relaxed with four k-points in place of one, which by itself changed their energies by up to 0.14 eV. HSE06 wasn't run in that cell, and its energies at those charges are given the same changes. Any other charge takes the change of the nearest one that was repeated.", "As the Fermi level rises through the gap, the defect's charge goes from +1 to 0, then −1. (+1/0) lies 0.30 eV above the valence-band top and 0.79 eV below the conduction-band bottom. (0/−1) lies 0.70 eV above the valence-band top and 0.39 eV below the conduction-band bottom.", "Counting from the valence-band top, the study from r²SCAN+rVV10's energies, in the same gap, has (+1/0) at 0.45 eV; (0/−1) at 0.79 eV.", "At a charge of 0, it has 4 Sb at 2.55 Å, where Ga had 4 Sb at 2.65 Å. At a charge of +1, with one unpaired electron and 42% of the atoms' spin on one Ir, it has 4 Sb at 2.56 Å, where Ga had 4 Sb at 2.65 Å. At a charge of −1, with one unpaired electron and 47% of the atoms' spin on one Ir, it has 4 Sb at 2.54 to 2.58 Å, where Ga had 4 Sb at 2.65 Å.", "The defect's own relaxation in HSE06 gained 0.01 eV at +2, 0.01 eV at +1, 0.01 eV at 0, 0.01 eV at −1, 0.01 eV at −2, 0.01 eV at −3 and 0.01 eV at −4.", "At a charge of −1 the defect can capture a hole from the valence-band top, which frees 0.70 eV. The atoms then move, by 8.7 amu^½ Å in mass-weighted distance, and give 0.18 eV to phonons, so the emission peaks at 0.53 eV. By the forces that set off that motion, the phonons' mean energy is 18 meV. That makes the band 0.13 eV wide at half its height in the cold, and 0.23 eV at 300 K. The two states' parabolas cross 0.39 eV up, which is the classical barrier to capture without light. Any error in HSE06's gap passes into these energies. Stiff modes rule the phonons' mean energy, and far softer ones the atoms' motion, so that Huang–Rhys factor can't be trusted. This isn't the light of a transition within Ir's own d or f shells, which wasn't calculated. This hybrid's light, as it's calculated here, wasn't checked against measurement.", "Where Ir has a partly filled d or f shell, its levels are less sure, since its starting structures and spins come from semilocal functionals, and a hybrid too can misplace such a shell. No sure result came of the search for a distortion that traps a hole at a charge of 0, so a lower state at a charge of +1 may have been missed."], "on DD-RSH-CAM": ["Our DFT code then relaxed the perfect cell and ten of the defect's structures in DD-RSH-CAM, on the same lattice but without dispersion forces. The perfect cell's atoms moved by up to 0.02 Å, which gained 0.02 eV, and the defect's structures were given the same moves beforehand. The valence-band top and the gap of 1.16 eV are DD-RSH-CAM's by our DFT code for the crystal's own cell, whose atoms were relaxed likewise, but on a k-mesh and with its symmetry kept. That narrowed the gap by 0.01 eV. DD-RSH-CAM's share of exact exchange falls from 100% at short range to 8% at long range, which is the inverse of the crystal's electronic permittivity, and is half way between at 0.4 Å.", "At each structure's end our DFT code searched for a lower electronic state, with the net spin free. The atoms were held in that search, so it can miss a state that is lower only once they have moved. For the states that count it found none more than 0.03 eV lower.", "With r²SCAN+rVV10, VASP also relaxed the states that are stable or nearly so in a larger supercell, of 96 atoms whose images lie 15.0 Å apart, and corrected them likewise. That changed their energies by +0.21 eV at +1, +0.27 eV at 0, +0.21 eV at −1 and +0.20 eV at −2. In that cell they and the perfect crystal were last relaxed with four k-points in place of one, which by itself changed their energies by up to 0.14 eV. DD-RSH-CAM wasn't run in that cell, and its energies at those charges are given the same changes. Any other charge takes the change of the nearest one that was repeated.", "As the Fermi level rises through the gap, the defect's charge goes from +1 to 0, then −1. (+1/0) lies 0.31 eV above the valence-band top and 0.85 eV below the conduction-band bottom. (0/−1) lies 0.71 eV above the valence-band top and 0.45 eV below the conduction-band bottom.", "Counting from the valence-band top, the study from r²SCAN+rVV10's energies, in HSE06's gap of 1.1 eV, has (+1/0) at 0.45 eV; (0/−1) at 0.79 eV. That puts (+1/0) 0.65 eV and (0/−1) 0.31 eV below HSE06's conduction-band bottom.", "At a charge of 0, it has 4 Sb at 2.53 Å, where Ga had 4 Sb at 2.66 Å. At a charge of +1, with one unpaired electron and 45% of the atoms' spin on one Ir, it has 4 Sb at 2.54 Å, where Ga had 4 Sb at 2.66 Å. At a charge of −1, with one unpaired electron and 51% of the atoms' spin on one Ir, it has 4 Sb at 2.53 to 2.57 Å, where Ga had 4 Sb at 2.66 Å.", "The defect's own relaxation in DD-RSH-CAM gained 0.02 eV at +2, 0.02 eV at +1, 0.03 eV at 0, 0.02 eV at −1, 0.01 eV at −2, 0.02 eV at −3 and 0.03 eV at −4.", "At a charge of −1 the defect can capture a hole from the valence-band top, which frees 0.71 eV. The atoms then move, by 9.2 amu^½ Å in mass-weighted distance, and give 0.18 eV to phonons, so the emission peaks at 0.53 eV. By the forces that set off that motion, the phonons' mean energy is 18 meV. That makes the band 0.13 eV wide at half its height in the cold, and 0.23 eV at 300 K. The two states' parabolas cross 0.39 eV up, which is the classical barrier to capture without light. Any error in DD-RSH-CAM's gap passes into these energies. Stiff modes rule the phonons' mean energy, and far softer ones the atoms' motion, so that Huang–Rhys factor can't be trusted. This isn't the light of a transition within Ir's own d or f shells, which wasn't calculated. This hybrid's light, as it's calculated here, wasn't checked against measurement.", "Where Ir has a partly filled d or f shell, its levels are less sure, since its starting structures and spins come from semilocal functionals, and a hybrid too can misplace such a shell. No sure result came of the search for a distortion that traps a hole at a charge of 0, so a lower state at a charge of +1 may have been missed."]}, "run_times": ["HSE06 single point, with a search for lower states, in our DFT code, 2 runs (48 atoms): 177 to 322 s each on 8 vCPUs (AMD EPYC, Intel Xeon).", "HSE06 relaxation, with a search for lower states, in our DFT code, 12 runs (48 atoms): 96 to 2,431 s each on 8 vCPUs (AMD EPYC, Intel Xeon).", "HSE06 band edges of the host in our DFT code, 2 runs (4 atoms): 9 to 13 s each on 16 vCPUs (AMD EPYC, Intel Xeon).", "HSE06 relaxation of the host's own cell in our DFT code (4 atoms): 20 s on 8 vCPUs (Intel Xeon).", "DD-RSH-CAM single point, with a search for lower states, in our DFT code, 2 runs (48 atoms): 152 to 326 s each on 8 vCPUs (AMD EPYC, Intel Xeon).", "DD-RSH-CAM relaxation, with a search for lower states, in our DFT code, 12 runs (48 atoms): 146 to 3,332 s each on 8 vCPUs (AMD EPYC, Intel Xeon).", "DD-RSH-CAM band edges of the host in our DFT code, 2 runs (4 atoms): 12 s each on 16 vCPUs (AMD EPYC).", "DD-RSH-CAM relaxation of the host's own cell in our DFT code (4 atoms): 11 s on 8 vCPUs (AMD EPYC).", "HSE06 single point of a reference in our DFT code, 2 runs (1 to 4 atoms): 16 to 31 s each on 8 vCPUs (AMD EPYC).", "r²SCAN+rVV10 single point, with a search for lower states, in our DFT code, 4 runs (48 atoms): 115 to 143 s each on 8 vCPUs (AMD EPYC, Intel Xeon).", "r²SCAN+rVV10 single point of a reference in our DFT code, 2 runs (1 to 4 atoms): 10 to 17 s each on 8 vCPUs (Intel Xeon).", "G₀W₀ of the host in our DFT code (4 atoms): 17 s on 16 vCPUs (AMD EPYC).", "G₀W₀ of a doped supercell in our DFT code (48 atoms): 426 s on 16 vCPUs (Intel Xeon)."]}